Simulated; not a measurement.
{"formula": "La2MgPd4Zn3", "space_group": "P-4m2", "property": "electric field gradients and quadrupole couplings", "method": {"name": "r²SCAN", "program": "our DFT code", "known_error": "In our tests on 74 crystals, 83 quadrupole couplings of various elements lay typically 10% from the measured ones, and within 25% four times in five, though small ones can be far off."}, "notes": ["The gradients are for atoms at rest. Vzz is the tensor's principal value of largest size. A coupling is the size of eQVzz/h, for the isotope's tabulated quadrupole moment Q (Stone, IAEA, INDC(NDS)-0833, 2021). A site's number counts its element's sites in the structure's order."], "caution": "Some of these results are doubtful; see the notes after them.", "structure": {"cell": {"a": 4.227, "c": 11.037}, "sites": [["La", "2g", 0, 0.5, 0.2613], ["Mg", "1a", 0, 0, 0], ["Pd", "1c", 0.5, 0.5, 0.5], ["Pd", "1d", 0, 0, 0.5], ["Pd", "2g", 0, 0.5, 0.8557], ["Zn", "1b", 0.5, 0.5, 0], ["Zn", "2g", 0, 0.5, 0.6254]], "relaxed_in": "r²SCAN", "starting_structure": "a calculated one from the Alexandria database"}, "values": {"sites": {"La": {"Vzz_1e21_V_per_m2": 1.86, "asymmetry": 0.51, "Vzz_axis": "along c", "isotope": "139La", "quadrupole_coupling_size_MHz": 9.26, "highest_NQR_line_MHz": 1.93}, "Mg": {"Vzz_1e21_V_per_m2": -0.13, "asymmetry": 0.0, "isotope": "25Mg", "quadrupole_coupling_size_MHz": 0.645, "highest_NQR_line_MHz": 0.194}, "Pd1": {"Vzz_1e21_V_per_m2": 5.84, "asymmetry": 0.0, "isotope": "105Pd", "quadrupole_coupling_size_MHz": 93.2, "highest_NQR_line_MHz": 28.0}, "Pd2": {"Vzz_1e21_V_per_m2": 5.88, "asymmetry": 0.0, "isotope": "105Pd", "quadrupole_coupling_size_MHz": 93.8, "highest_NQR_line_MHz": 28.1}, "Pd3": {"Vzz_1e21_V_per_m2": -7.26, "asymmetry": 0.63, "isotope": "105Pd", "quadrupole_coupling_size_MHz": 116, "highest_NQR_line_MHz": 32.6}, "Zn1": {"Vzz_1e21_V_per_m2": -0.31, "asymmetry": 0.0, "isotope": "67Zn", "quadrupole_coupling_size_MHz": 0.903, "highest_NQR_line_MHz": 0.271}, "Zn2": {"Vzz_1e21_V_per_m2": -4.66, "asymmetry": 0.03, "isotope": "67Zn", "quadrupole_coupling_size_MHz": 13.8, "highest_NQR_line_MHz": 4.13}}}, "ground_state": {"method": "r²SCAN", "program": "our DFT code", "energy_above_hull_meV_per_atom": 42, "magnetic_order": "none"}, "notes_on_the_results": {"notes": ["The gradient at Pd1, Pd2 and Pd3 is what is left of large parts that cancel. In our repeats of gradients over 0.3 × 10²¹ V/m² that passed our other checks, our DFT code's and VASP's sizes differed by over a quarter at 3 of 36 sites of Pd and 12 of 55 of Pt.", "At Mg, Pd1, Pd2, Pd3, Zn1 and Zn2, a coarser mesh of k-points may change the gradient by up to a quarter, or by 0.04 × 10²¹ V/m² where it is small."]}, "run_times": {"this_property": ["Our DFT code, r²SCAN single point with electric field gradients, 2 runs (10 atoms): 20 s (968 k-points) and 34 s (1,960 k-points) on 16 vCPUs (AMD EPYC)."]}}